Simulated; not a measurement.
{"formula": "Ga2Te2S", "space_group": "Cc", "property": "lattice thermal conductivity", "of": {"temperature_K": 300}, "method": {"name": "the phonons' Boltzmann equation with three-phonon, four-phonon and isotope scattering, and wave-like tunnelling between branches, on forces from r²SCAN+rVV10", "program": "The DFT code, phono3py 4.13 and FourPhonon 1.3, with our own scripts for the force constants", "known_error": "In our test of r²SCAN near 300 K on 44 crystals that are bonded in three dimensions, it lay typically 13% above single crystals' measured values and 50% above polycrystals', and one in ten was off by a factor of 2."}, "notes": ["The crystal is taken as perfectly ordered, and any mixing of its elements on one kind of site, as in a solid solution, would usually lower the conductivity, and greatly if their masses differ widely.", "The conductivity is a mean over directions, for the perfect lattice as it is at 0 K, whether or not that survives to this temperature.", "The force constants were fitted to the forces in 142 randomly displaced supercells, with Born charges found by perturbation theory with r²SCAN.", "The strongest bonds set the cubic forces' share, which says little of a loosely held atom.", "The carriers' medians are weighted by the heat that each mode carries, and that of the free path needn't be the product of the other two. These medians follow whichever modes still carry the heat, so more scattering can raise them.", "Branches are counted from the lowest at each wavevector.", "The phonons' mesh has 990 wavevectors, and a listed mode's share of the heat is that of all its equivalent wavevectors together. The modes nearest Γ also stand for the longer waves that the mesh misses, so their shares, and those of the lowest frequencies, depend on the mesh.", "Tunnelling between branches is in the conductivity, and is left out of the shares of the heat and of the medians.", "The grains' walls are taken to scatter every phonon. The values by axis within one grain include tunnelling.", "An element's sites are numbered in the order in which the structure lists them.", "Wavevectors q are in the reciprocal axes of the conventional cell.", "The values leave out spin–orbit coupling.", "The remaining notes are on the crystal's structure and ground state.", "The gap in r²SCAN+rVV10 is typically 20 to 30% too narrow, by our tests.", "With spin–orbit coupling a gap in r²SCAN+rVV10 is usually too narrow, so it needn't be nearer the real one than the gap without."], "values": {"conductivity_W_per_m_K": 4.0, "conductivity_by_axis_W_per_m_K": {"a": 3.8, "b": 3.5, "c": 5.2}, "principal_conductivities_W_per_m_K": [3.2, 3.5, 5.2], "isotopically_pure_conductivity_W_per_m_K": 4.0, "conductivity_in_100_nm_grains_W_per_m_K": 2.2, "conductivity_by_axis_within_one_100_nm_grain_W_per_m_K": {"a": 2.2, "b": 2.1, "c": 2.7}, "frequency_below_which_heat_is_carried_in_100_nm_grains_cm-1": {"50%": 42, "90%": 77}, "percent_of_heat_by_the_lowest_three_branches_in_100_nm_grains": 66, "lattice_thermal_diffusivity_mm2_per_s": 2.9, "isochoric_heat_capacity_MJ_per_m3_K": 1.36, "heat_carriers": {"median_free_path_nm": 69, "median_speed_km_per_s": 1.7, "median_lifetime_ps": 36, "percent_of_heat_capacity_that_carries_half_the_heat": 1.1}, "frequency_below_which_heat_is_carried_cm-1": {"50%": 33, "90%": 66}, "percent_of_heat_by_frequency_cm-1": {"0 to 10": 6, "10 to 20": 21, "20 to 30": 19, "30 to 40": 19, "40 to 50": 13, "50 to 60": 10, "60 to 70": 5, "70 to 80": 3, "80 to 90": 2, "over 90": 3}, "percent_of_heat_by_branch": {"1": 27, "2": 28, "3": 23, "4": 5, "5": 6, "6": 2, "7 to 30": 9}, "modes_that_carry_the_most_heat": [{"branch": 1, "at": "q = (0, 0, 1/9)", "equivalent_wavevectors": 2, "frequency_cm-1": 9, "speed_km_per_s": 1.7, "lifetime_ps": 560, "percent_of_heat": 2.3}, {"branch": 3, "at": "q = (1/5, 0, −1/9)", "equivalent_wavevectors": 2, "frequency_cm-1": 19, "speed_km_per_s": 3.1, "lifetime_ps": 140, "percent_of_heat": 2.1}, {"branch": 3, "at": "q = (0, 1/11, 1/9)", "equivalent_wavevectors": 4, "frequency_cm-1": 24, "speed_km_per_s": 3.4, "lifetime_ps": 71, "percent_of_heat": 1.9}, {"branch": 1, "at": "q = (1/5, 0, −1/9)", "equivalent_wavevectors": 2, "frequency_cm-1": 12, "speed_km_per_s": 2.4, "lifetime_ps": 190, "percent_of_heat": 1.6}, {"branch": 3, "at": "q = (0, 0, 1/9)", "equivalent_wavevectors": 2, "frequency_cm-1": 21, "speed_km_per_s": 3.9, "lifetime_ps": 71, "percent_of_heat": 1.5}, {"branch": 2, "at": "q = (1/5, 1/11, −1/9)", "equivalent_wavevectors": 4, "frequency_cm-1": 15, "speed_km_per_s": 2.1, "lifetime_ps": 140, "percent_of_heat": 1.5}, {"branch": 3, "at": "q = (0, 1/11, 0)", "equivalent_wavevectors": 2, "frequency_cm-1": 16, "speed_km_per_s": 3.5, "lifetime_ps": 110, "percent_of_heat": 1.4}, {"branch": 2, "at": "q = (1/5, 1/11, 0)", "equivalent_wavevectors": 4, "frequency_cm-1": 15, "speed_km_per_s": 2.1, "lifetime_ps": 130, "percent_of_heat": 1.4}], "heat_capacity_weighted_anharmonic_linewidth_percent_of_frequency": 1.1, "cubic_forces_at_classical_thermal_displacements_percent_of_harmonic": 19, "four_phonon_percent_of_heat_carrying_phonons_scattering": 11, "tunnelling_percent_of_conductivity": 1}, "structure": {"cell": {"a": 12.125, "b": 6.953, "c": 7.892, "beta": 120.95}, "sites": [["Ga", "4a", 0, 0.0535, 0], ["Ga", "4a", 0.151, 0.3874, 0.4987], ["Te", "4a", 0.0086, 0.4153, 0.1098], ["Te", "4a", 0.3525, 0.3875, 0.1133], ["S", "4a", 0.1899, 0.0906, 0.6217]], "relaxed_in": "r²SCAN+rVV10", "starting_structure": "a calculated one from the Open Quantum Materials Database"}, "ground_state": {"method": "r²SCAN+rVV10", "program": "dft", "energy_above_hull_meV_per_atom": 33, "magnetic_order": "none"}, "notes_on_the_results": {"notes": ["The direction of the lowest principal value lies 1° from the normal to b and c.", "The conductivity would be 14% higher without four-phonon scattering, and unchanged in the relaxation-time approximation.", "Our own correction for the longest sound waves, which phono3py's mesh samples poorly, gives 12% of the conductivity.", "By the fitted force constants, the lowest optical mode at Γ is 45 cm⁻¹, moving the atoms mostly along a, with 58% of its kinetic energy on Te (35% on Te1 and 23% on Te2), 31% on Ga (15% on Ga1 and 15% on Ga2) and 11% on S; and the lowest mode of the waves that double the cell, at q = (1/2, 1/2, 0), is 32 cm⁻¹, with 63% of its kinetic energy on Te (34% on Te2 and 28% on Te1) and 32% on Ga (16% on Ga2 and 16% on Ga1). Under 40 cm⁻¹ the fit can be off by tens of cm⁻¹, and can hide a weak instability. A mode can be low because its atoms are heavy, so these shares needn't show which atom is held most loosely.", "A separate calculation of its harmonic spectrum, by frozen waves, found no imaginary mode at its own wavevectors."]}, "run_times": {"this_property": ["Drawing of randomly displaced supercells: 2 s on 4 vCPUs (AMD EPYC).", "r²SCAN+rVV10 single point, 144 runs: from 4 s (30 atoms, 2×2×2 k-mesh) to 44 s (40 atoms, 9 k-points) on 16 vCPUs, summing to 36 min.", "r²SCAN+rVV10 single point, 2 runs (30 atoms, 6 k-points): 18 to 19 s each on 4 vCPUs (Intel Xeon).", "r²SCAN DFPT permittivity and Born charges with their ground state (10 atoms, 60 k-points, further k-points of its own for the field's response): 69 s on 16 vCPUs (Intel Xeon).", "phono3py and FourPhonon, phonon Boltzmann transport with three-phonon scattering and randomly sampled four-phonon processes, after a fit of force constants to given forces (10 atoms, 990 three-phonon q-points): 5.0 min on 16 vCPUs (AMD EPYC).", "Together these used 11 vCPU-hours."]}}